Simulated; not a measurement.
{"formula": "Cu3In2GaSe6", "space_group": "C2", "property": "point defect", "of": {"defect": "Cu on In's site", "site": ["In", "2a", 0, 0.501, 0]}, "method": {"name": "r²SCAN supercell at one k-point, searched from several starting structures in PBEsol, corrected for its size, and set against HSE06's band edges", "program": "VASP 6.6.1, with our DFT code for the band edges and the permittivity, and pydefect 0.10.1 for the correction"}, "notes": ["Charges from +2 to −4 were calculated, in a supercell of 72 atoms whose images lie 11.5 Å apart. There, at one mean-value k-point, away from Γ, VASP relaxed 24 defect structures with PBEsol, and then, with r²SCAN, the best at each charge that the defect held. A relaxation stops, often at its first step in the second functional, once it is predicted to gain under 4 meV more in the first or 8 meV in the second, and that gain is counted. One that runs out of steps may have up to 50 meV left. The size correction (after Kumagai and Oba) uses a static permittivity of 11.7 to 12.3 by axis, from our DFT code's perturbation theory with r²SCAN. That functional gives this crystal a direct gap of only 0.20 eV, so the permittivity is a rough one, from a coarse k-mesh that avoids the points of high symmetry. Of three sites it is on the one that is lowest at a charge of −2, by 0.00 and 0.00 eV in PBEsol. Its other charges were started only there, and on another site its levels may differ.", "Where Cu has a partly filled d or f shell, its levels are less sure, since r²SCAN misplaces such a shell.", "Each charge's spin was chosen at a k-point that splits degenerate levels, and in PBEsol unless another came close there, so a higher one may be the true one. Only the nearest neighbours are listed, so longer bonds may be left out.", "The remaining notes are on the crystal's structure and ground state.", "r²SCAN puts Cu's and Ag's filled d levels too high, so such a compound's gap is typically 0.6 to 1.1 eV too narrow, and can close."], "caution": "Some of these results are doubtful; see the notes after them.", "structure": {"cell": {"a": 8.107, "b": 11.491, "c": 12.828, "beta": 108.41}, "sites": [["Cu", "2a", 0, 0, 0], ["Cu", "2b", 0, 0.2508, 0.5], ["Cu", "4c", 0.1661, 0.502, 0.3288], ["Cu", "4c", 0.1717, 0.7517, 0.8412], ["In", "2a", 0, 0.501, 0], ["In", "2b", 0, 0.7516, 0.5], ["In", "4c", 0.1656, 1.0014, 0.3295], ["Ga", "4c", 0.1659, 0.2509, 0.8318], ["Se", "4c", 0.0745, 0.6287, 0.6802], ["Se", "4c", 0.0765, 0.8686, 0.1552], ["Se", "4c", 0.089, 0.3692, 0.1752], ["Se", "4c", 0.0968, 0.1321, 0.6652], ["Se", "4c", 0.2306, 0.3798, 0.4897], ["Se", "4c", 0.2326, 0.1303, -0.0034]], "relaxed_in": "r²SCAN", "starting_structure": "a calculated one from the Materials Project"}, "values": {"host_band_gap_eV": 0.95, "stable_charges": [0, -2], "further_charges_may_be_stable": true, "transition_levels": [{"charges": "0/-2", "above_valence_band_eV": null, "below_conduction_band_eV": null}], "formation_energy_with_fermi_level_at_valence_band_top_eV": {"0": null, "-1": 1.36, "-2": 1.8}, "formation_energy_with_fermi_level_in_mid_gap_eV": null, "growth_for_these_energies": {"favours_the_defect": "most", "chemical_potentials_from_elements_at_0_K_eV": {"Cu": -0.48, "In": -1.76}, "in_equilibrium_with": ["solid CuGaSe₂ from the Materials Project", "solid CuInSe₂ from the Materials Project", "solid Cu₂GaSe₃ from OQMD"]}, "opposite_growth": {"chemical_potentials_from_elements_at_0_K_eV": {"Cu": 0.0, "In": -0.49}, "in_equilibrium_with": ["solid CuInSe₂ from the Materials Project", "solid InSe from the Materials Project"], "adds_to_formation_energy_eV": 0.79}, "unpaired_electrons": {"0": 2, "-2": 0}}, "ground_state": {"method": "r²SCAN", "program": "our DFT code", "energy_above_hull_meV_per_atom": 4, "magnetic_order": "none"}, "notes_on_the_results": {"notes": ["Aligned by the mean electrostatic potential, HSE06's valence-band top lies 0.58 eV below r²SCAN's, and its conduction-band bottom 0.17 eV above r²SCAN's, whose gap is 0.20 eV with the supercell's settings. Unless it is said below, a deep level stays put while those edges move, so its depth changes by that edge's shift.", "At a charge of 0 the hole has a wide orbital made of the band's own states, so that hole's energy is counted from the valence-band top, and moves with it from r²SCAN to HSE06. It isn't clear whether one of its orbitals shifts with a band edge from r²SCAN to HSE06, which leaves its acceptor level (between 0.09 and 0.56 eV above the valence-band top) unsettled.", "At a charge of −2, it has 4 Se at 2.43 Å, where In had 4 Se at 2.62 Å. At a charge of 0, with two unpaired electrons, it has 4 Se at 2.42 to 2.44 Å, where In had 4 Se at 2.62 Å.", "These energies put the crystal 4 meV per atom above its competing phases of other formulas, which is within the functional's error, so it is taken as level with them, which narrows the chemical potentials' range or fixes them.", "The following capture's numbers are only for information, and aren't settled, since its level may in truth be shallow. At a charge of −1 the defect can capture an electron from the conduction-band bottom, which frees 0.51 eV. The atoms then move, by 0.8 amu^½ Å in mass-weighted distance, and give 0.05 eV to phonons, so the emission peaks at 0.45 eV. Of that relaxation, 0.04 eV is the correction for the cell's size, mostly for the ions' polarisation beyond it. The motion and its forces are only those within the cell. They relax too little within the cell for the phonons' energy to be told from noise, but by a classical estimate the band is 0.12 eV wide at half its height at 300 K. As it came, that energy is 23 meV, for a Huang–Rhys factor of 2.3, which is only for information. The two states' parabolas cross 1.0 eV up, which is the classical barrier to capture without light. Any error in HSE06's gap passes into these energies. This capture is at the level (−1/−2), 0.45 eV above the valence-band top and 0.51 eV below the conduction-band bottom. That isn't among the levels above, since the state at a charge of −1 misses being stable by 0.11 eV where it comes nearest. In that state, with one unpaired electron, it has 4 Se at 2.43 Å, where In had 4 Se at 2.62 Å.", "These numbers aren't settled, and are only for information. With the Fermi level at the valence-band top, the formation energy came out at 1.40 eV at a charge of +1 and 0.69 eV at 0. Counted from the valence-band top, the runs put the level (0/−2) at 0.56 eV. In mid-gap the formation energy came out at 0.69 eV.", "With the Fermi level at the valence-band top, the formation energy is 1.83 eV at a charge of +2. By these runs that charge is never stable, and in a larger cell the defect may not keep it.", "With the Fermi level less than 0.05 eV below the conduction-band bottom its energy is below zero, so it would form until it had pushed the Fermi level back."], "on_the_method": {"known_error": "This sort of defect wasn't checked systematically, but donors' levels deeper than 0.1 eV were 0.4 eV from measured ones on average, and anion vacancies' 0.6 eV; formation energies were 0.5 eV off for Schottky and Frenkel pairs, nearly all in halides, and a like calculation of neutral oxygen vacancies was 0.8 eV off."}}, "run_times": {"this_property": ["Our DFT code, r²SCAN single point (24 atoms, 18 k-points): 31 s on 4 vCPUs (AMD EPYC).", "Our DFT code, HSE06 single point, 2 runs (24 atoms, 30 k-points): 5.0 to 5.2 min each on 32 vCPUs (AMD EPYC).", "Our DFT code, HSE06 single point with band energies (24 atoms, 30 k-points, bands at 5 k-points): 8.4 min on 32 vCPUs (AMD EPYC).", "Our DFT code, r²SCAN single point with band energies (24 atoms, 45 k-points, bands at 4 k-points): 22 s on 16 vCPUs (AMD EPYC).", "Our DFT code, r²SCAN DFPT permittivity and Born charges with their ground state (24 atoms, 18 k-points): 20 min on 16 vCPUs (AMD EPYC).", "Our DFT code, r²SCAN DFPT Γ-point phonons with their ground state (24 atoms, 18 k-points): 3.8 min on 16 vCPUs (AMD EPYC).", "pydefect, finite-size charge corrections, 27 runs: 2 to 4 s each on 4 vCPUs (AMD EPYC), summing to 76 s.", "Its runs, timed or not, include those on the perfect crystal, and any on an element, but not those behind its hull of competing phases."]}}